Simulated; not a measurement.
{"series": "Wet etching by HBr, with 3 further water molecules: M(OH)₂(H₂O)–NHM(OH)₂(H₂O)", "what_changes": "the element M", "about": "These values are gathered from the members' own records, and the series may have further members that aren't given here. A pair of members is compared in the methods that have both. The methods disagree on it if two put it in opposite orders, each by more than any stated margin, and it's otherwise too close to tell if one is within that margin. Signs are counted likewise. A percentage is null where the mean size is within the margin. Agreement between methods doesn't show that they're right.", "quantities": [{"quantity": "the free-energy barrier at 25 °C, in kJ/mol, as the largest rise from the separate reactants, their complex or an intermediate", "methods_and_checks": ["Each cluster is a free molecule, whose name gives the bond that breaks after a dash, or as atoms 1 and 2 of its SMILES, and one step's rate isn't a film's etch rate. The functionals' values are def2-TZVPD single points by PySCF 2.15.1, in SMD water unless another continuum is named, on B3LYP-D4's structures, which a learned potential proposed, and with B3LYP-D4's vibrations. Any CCSD(T) is Psi4 1.11's DLPNO, with MP2's correction to the basis limit and ωB97M-V's solvation. The separate reactants are the cluster alone, and the etchant with its waters, each at 1 mol/L but for water, which is pure. Every method's barrier is along the path whose top is the lowest found by ωB97M-V, though it may start from a minimum beside that path, and every method's highest free energy is on that same path, which needn't be the lowest by the other methods. These calculations missed their check against measurements. ωB97M-V's barriers are 13 kJ/mol (17%) off on average for molecules in water, and order 49 of 53 clearly different pairs rightly, but its differences are about as far off as the measured ones are large. Against films' etch rates it's 27 kJ/mol (30%) off for Si, Ge and their compounds, and 44 (54%) too low for metals' oxides. It orders only 24 of 35 clear pairs of films rightly, and wrongly makes nitride faster than silica in dilute HF, and Ge slower than Si in H₂O₂.", "A metal starts with at most four neighbours here, fewer than it has in many solids, and so may react far more easily than its film. Its levels include its uptake of water, which is taken to be fast, so they aren't like for like with a nonmetal's. It can take up only the case's own few waters, which it shares with any second metal, so it may still have too few.", "The etchant's parts start together, and the cost of bringing them together from a dilute bath is left out."], "members": [{"member": "Al(OH)₂(H₂O)–NHAl(OH)₂(H₂O)", "note": "Binding first. Its zero leaves out the coming together of Br⁻ and H₃O⁺ from a dilute bath, whose free energy is +25 kJ/mol by ωB97M-V at 1 mol/L, from three waters round each. The cluster's form has NH₂(Al)(Al) and OH(Al) in place of the named form's NH(Al)(Al) and OH₂(Al), since none was found that is clearly lower by ωB97M-V.", "ωB97M-V": 78.0, "LC-ωPBE-D3(BJ)": 79.1, "ωB97M-V in C-PCM": 81.2}, {"member": "Ga(OH)₂(H₂O)–NHGa(OH)₂(H₂O)", "note": "Binding first. Its zero leaves out the coming together of Br⁻ and H₃O⁺ from a dilute bath, whose free energy is +25 kJ/mol by ωB97M-V at 1 mol/L, from three waters round each. The cluster's form has NH₂(Ga)(Ga) and OH(Ga) in place of the named form's NH(Ga)(Ga) and OH₂(Ga), since none was found that is clearly lower by ωB97M-V.", "ωB97M-V": 56.8, "PBE0-D3(BJ)": 63.7, "r²SCAN-D4": 57.2, "LC-ωPBE-D3(BJ)": 65.2, "ωB97M-V in C-PCM": 41.6}]}, {"quantity": "the path's highest free energy above the separate reactants at 25 °C, in kJ/mol", "methods_and_checks": ["Each cluster is a free molecule, whose name gives the bond that breaks after a dash, or as atoms 1 and 2 of its SMILES, and one step's rate isn't a film's etch rate. The functionals' values are def2-TZVPD single points by PySCF 2.15.1, in SMD water unless another continuum is named, on B3LYP-D4's structures, which a learned potential proposed, and with B3LYP-D4's vibrations. Any CCSD(T) is Psi4 1.11's DLPNO, with MP2's correction to the basis limit and ωB97M-V's solvation. The separate reactants are the cluster alone, and the etchant with its waters, each at 1 mol/L but for water, which is pure. Every method's barrier is along the path whose top is the lowest found by ωB97M-V, though it may start from a minimum beside that path, and every method's highest free energy is on that same path, which needn't be the lowest by the other methods. These calculations missed their check against measurements. ωB97M-V's barriers are 13 kJ/mol (17%) off on average for molecules in water, and order 49 of 53 clearly different pairs rightly, but its differences are about as far off as the measured ones are large. Against films' etch rates it's 27 kJ/mol (30%) off for Si, Ge and their compounds, and 44 (54%) too low for metals' oxides. It orders only 24 of 35 clear pairs of films rightly, and wrongly makes nitride faster than silica in dilute HF, and Ge slower than Si in H₂O₂.", "A metal starts with at most four neighbours here, fewer than it has in many solids, and so may react far more easily than its film. Its levels include its uptake of water, which is taken to be fast, so they aren't like for like with a nonmetal's. It can take up only the case's own few waters, which it shares with any second metal, so it may still have too few.", "The etchant's parts start together, and the cost of bringing them together from a dilute bath is left out."], "members": [{"member": "Al(OH)₂(H₂O)–NHAl(OH)₂(H₂O)", "ωB97M-V": 29.5, "r²SCAN-D4": 31.6, "LC-ωPBE-D3(BJ)": 35.2, "ωB97M-V in C-PCM": 15.5}, {"member": "Ga(OH)₂(H₂O)–NHGa(OH)₂(H₂O)", "ωB97M-V": 10.8, "PBE0-D3(BJ)": 10.1, "r²SCAN-D4": 9.9, "LC-ωPBE-D3(BJ)": 16.7, "ωB97M-V in C-PCM": -5.8}]}, {"quantity": "the free energy of the whole reaction with the neutral reagent, between separate molecules with no explicit water at 25 °C, in kJ/mol", "methods_and_checks": ["Each cluster is a free molecule, whose name gives the bond that breaks after a dash, or as atoms 1 and 2 of its SMILES, and one step's rate isn't a film's etch rate. The functionals' values are def2-TZVPD single points by PySCF 2.15.1, in SMD water unless another continuum is named, on B3LYP-D4's structures, which a learned potential proposed, and with B3LYP-D4's vibrations. Any CCSD(T) is Psi4 1.11's DLPNO, with MP2's correction to the basis limit and ωB97M-V's solvation. The separate reactants are the cluster alone, and the etchant with its waters, each at 1 mol/L but for water, which is pure.", "Against eight measured equilibria, ωB97M-V's net reactions are 28 kJ/mol (109%) too favourable for the four in which HF replaces a borate's OH, and 6 (47%) off on average for the rest."], "members": [{"member": "Al(OH)₂(H₂O)–NHAl(OH)₂(H₂O)", "note": "The form of [OH][Al]([OH])(<-[OH2])[NH][Al]([OH])([OH])<-[OH2] that is used has NH₂(Al)(Al) and OH(Al) in place of the named form's NH(Al)(Al) and OH₂(Al), since none was found that is clearly lower by ωB97M-V. The form of [NH2][Al]([OH])([OH])<-[OH2] that is used has NH₃(Al) and OH(Al) in place of the named form's NH₂(Al) and OH₂(Al), since none was found that is clearly lower by ωB97M-V.", "ωB97M-V": -72.3, "PBE0-D3(BJ)": -69.1, "r²SCAN-D4": -67.1, "LC-ωPBE-D3(BJ)": -69.3, "CCSD(T)": -75.1, "ωB97M-V in C-PCM": -63.2}, {"member": "Ga(OH)₂(H₂O)–NHGa(OH)₂(H₂O)", "note": "The form of [OH][Ga]([OH])(<-[OH2])[NH][Ga]([OH])([OH])<-[OH2] that is used has NH₂(Ga)(Ga) and OH(Ga) in place of the named form's NH(Ga)(Ga) and OH₂(Ga), since none was found that is clearly lower by ωB97M-V. The form of [NH2][Ga]([OH])([OH])<-[OH2] that is used has NH₃(Ga) and OH(Ga) in place of the named form's NH₂(Ga) and OH₂(Ga), since none was found that is clearly lower by ωB97M-V.", "ωB97M-V": -84.9, "PBE0-D3(BJ)": -84.0, "r²SCAN-D4": -80.4, "LC-ωPBE-D3(BJ)": -81.8, "CCSD(T)": -86.0, "ωB97M-V in C-PCM": -74.8}], "agreement": {"margin": 4.0, "all methods": {"on_each_member's_sign": {"agree": 2, "disagree": 0}, "on_each_pair's_order": {"agree": 1, "disagree": 0}}, "PBE0-D3(BJ) against ωB97M-V": {"on_each_member's_sign": {"agree": 2, "disagree": 0}, "on_each_pair's_order": {"agree": 1, "disagree": 0}, "mean_difference": 2.05, "mean_absolute_difference_as_percent_of_the_mean_size": 2.6, "mean_absolute_difference_in_changes_between_members_as_percent_of_their_mean_size": 18.3}, "r²SCAN-D4 against ωB97M-V": {"on_each_member's_sign": {"agree": 2, "disagree": 0}, "on_each_pair's_order": {"agree": 1, "disagree": 0}, "mean_difference": 4.85, "mean_absolute_difference_as_percent_of_the_mean_size": 6.2, "mean_absolute_difference_in_changes_between_members_as_percent_of_their_mean_size": 5.6}, "LC-ωPBE-D3(BJ) against ωB97M-V": {"on_each_member's_sign": {"agree": 2, "disagree": 0}, "on_each_pair's_order": {"agree": 1, "disagree": 0}, "mean_difference": 3.05, "mean_absolute_difference_as_percent_of_the_mean_size": 3.9, "mean_absolute_difference_in_changes_between_members_as_percent_of_their_mean_size": 0.8}, "CCSD(T) against ωB97M-V": {"on_each_member's_sign": {"agree": 2, "disagree": 0}, "on_each_pair's_order": {"agree": 1, "disagree": 0}, "mean_difference": -1.95, "mean_absolute_difference_as_percent_of_the_mean_size": 2.5, "mean_absolute_difference_in_changes_between_members_as_percent_of_their_mean_size": 13.5}, "ωB97M-V in C-PCM against ωB97M-V": {"on_each_member's_sign": {"agree": 2, "disagree": 0}, "on_each_pair's_order": {"agree": 1, "disagree": 0}, "mean_difference": 9.6, "mean_absolute_difference_as_percent_of_the_mean_size": 12.2, "mean_absolute_difference_in_changes_between_members_as_percent_of_their_mean_size": 7.9}}}]}